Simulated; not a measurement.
{"formula": "LaBiO3", "space_group": "Pnma", "property": "Seebeck coefficient against doping and temperature", "of": {"carriers": "holes"}, "method": {"name": "Boltzmann equation at a constant relaxation time, on r²SCAN's bands with spin–orbit coupling", "program": "The DFT code and BoltzTraP2 26.3.1", "known_error": "In our only tests with gaps over 1 eV in r²SCAN, on three oxides and TiCoSb, whose gaps reach 2.2 eV, it fell short of all 14 measured coefficients, typically by a third. Our checks add no k-points between the lines that a note describes, so a value can occasionally be off by several times what they show, above all where many bands cross near an edge, as in a supercell."}, "notes": ["Each mass is that of one parabolic band with as many holes and the same conductivity or Seebeck coefficient.", "The values without an axis are for grains of all orientations side by side.", "While one sign of carrier conducts, the coefficient depends on how the relaxation time changes with energy, and not on its length. The second set of values has scattering in proportion to the density of states, which in doped crystals missed measurements by more, nearly always falling short, and sometimes had the wrong sign.", "The highest power factor is sought among the dopings of 10¹⁷ to 10²¹ per cm³ that give the coefficient the carriers' own sign, and leave the Fermi level within 0.5 eV of the gap.", "Doping only moves the Fermi level in the static crystal's bands, which is crude at 10²¹ per cm³. Phonon drag and polarons are left out, and whether the crystal can be so doped or so heated isn't calculated.", "The remaining notes are on the crystal's structure and ground state.", "With spin–orbit coupling a gap in r²SCAN is usually too narrow, so it needn't be nearer the real one than the gap without."], "values": {"net_doping_per_cm3": [1e+18, 1e+19, 1e+20, 1e+21], "seebeck_coefficient_microvolt_per_K": {"300 K": [531, 335, 153, 41], "600 K": [623, 425, 233, 81], "900 K": [676, 478, 284, 114]}, "seebeck_coefficient_with_scattering_by_density_of_states_microvolt_per_K": {"300 K": [484, 288, 113, 15], "600 K": [570, 373, 183, 35], "900 K": [619, 421, 227, 57]}, "seebeck_coefficient_by_axis_microvolt_per_K": {"a": {"300 K": [532, 335, 154, 47], "600 K": [628, 430, 239, 94], "900 K": [688, 490, 296, 132]}, "b": {"300 K": [537, 340, 158, 36], "600 K": [626, 428, 234, 71], "900 K": [672, 474, 278, 98]}, "c": {"300 K": [528, 331, 149, 37], "600 K": [616, 418, 226, 71], "900 K": [666, 467, 272, 98]}}, "conductivity_over_relaxation_time_1e18_per_ohm_m_s": {"300 K": [0.021, 0.21, 2.1, 17], "600 K": [0.02, 0.2, 2.0, 17], "900 K": [0.018, 0.18, 1.8, 15]}, "conductivity_over_relaxation_time_by_axis_1e18_per_ohm_m_s": {"a": {"300 K": [0.025, 0.25, 2.4, 22], "600 K": [0.024, 0.24, 2.4, 22], "900 K": [0.023, 0.23, 2.3, 21]}, "b": {"300 K": [0.013, 0.13, 1.3, 12], "600 K": [0.013, 0.13, 1.3, 11], "900 K": [0.012, 0.12, 1.2, 9.7]}, "c": {"300 K": [0.025, 0.25, 2.4, 18], "600 K": [0.023, 0.23, 2.2, 17], "900 K": [0.02, 0.2, 2.0, 16]}}, "fermi_level_below_the_valence_band_top_eV": {"300 K": [-0.1, -0.03, 0.05, 0.24], "600 K": [-0.25, -0.13, 0.01, 0.23], "900 K": [-0.42, -0.24, -0.05, 0.21]}, "conductivity_mass_in_electron_masses": {"300 K": [1.3, 1.3, 1.4, 1.6], "600 K": [1.4, 1.4, 1.4, 1.7], "900 K": [1.5, 1.5, 1.6, 1.8]}, "seebeck_mass_in_electron_masses": {"300 K": [1.3, 1.3, 1.4, 1.4], "600 K": [1.4, 1.4, 1.4, 1.4], "900 K": [1.4, 1.4, 1.4, 1.4]}, "highest_power_factor_over_relaxation_time_1e10_W_per_m_K2_s": {"300 K": 4.9, "600 K": 13, "900 K": 21}, "doping_at_that_power_factor_per_cm3": {"300 K": 1e+20, "600 K": 3e+20, "900 K": 5e+20}, "seebeck_coefficient_at_that_power_factor_microvolt_per_K": {"300 K": 137, "600 K": 142, "900 K": 153}, "gap_of_these_bands_eV": 2.9}, "structure": {"cell": {"a": 6.55, "b": 8.756, "c": 6}, "sites": [["La", "4a", 0, 0, 0], ["Bi", "4c", 0.0225, 0.25, 0.4868], ["O", "4c", 0.4345, 0.25, 0.6736], ["O", "8d", 0.1728, 0.5764, 0.6508]], "relaxed_in": "r²SCAN", "starting_structure": "a calculated one from the Alexandria database"}, "ground_state": {"method": "r²SCAN", "program": "dft", "energy_above_hull_meV_per_atom": 79, "magnetic_order": "none"}, "notes_on_the_results": {"notes": ["The bands have a gap of 2.90 eV, against a gap of 3.26 eV without spin–orbit coupling. r²SCAN puts empty f bands too low and filled ones too high, so these results would be unreliable if the narrow f bands of La lay near a band edge, which this calculation doesn't tell.", "Within 0.3 eV of their top, the valence bands have maxima at Γ (one valley).", "The sums count the calculated bands' states within 1.2 eV of the band edges, with BoltzTraP2's limit on the Fermi function's argument (fd._FD_XMAX) set to 60. For the second set, our script finds the mean squared velocity at each energy in bins of 0.005 meV, on up to eight randomly shifted k-meshes.", "BoltzTraP2 interpolated the bands from 373 k-points that symmetry leaves distinct, and misses further points near the edges by about 1 meV. The crystal's lattice planes lie up to 8.8 Å apart, so each k-point near a band edge was put on a line of 12 across the zone, at right angles to those planes. As a check, the sums were repeated with lines of half as many, and with a Fourier series that is smoother from one line to the next, each time with other random shifts. That changes the given tables of Seebeck coefficients and conductivities by 5% or less, with a coefficient's size taken as at least 86 μV/K and at most 500.", "The remaining notes are on the crystal's structure and ground state.", "Without spin–orbit coupling, a wide gap in r²SCAN of an oxide of Bi is typically within about 10% of the measured edge of absorption."]}, "run_times": {"this_property": ["r²SCAN+SOC single point with band energies, 3 runs (20 atoms, 36 k-points): from 26 s (bands at 23 k-points) to 59 s (bands at 134 k-points) on 16 vCPUs, summing to 2.1 min.", "r²SCAN+SOC single point with band energies, 2 runs (20 atoms, 36 k-points, bands at 114 k-points): 2.3 to 9.8 min each on 16 vCPUs (Intel Xeon).", "BoltzTraP2, band interpolation and Boltzmann transport, 3 runs (20 atoms, 10 bands): from 9 s to 12 s (both of those: 373 irreducible k-points) on 4 vCPUs (Intel Xeon), summing to 32 s.", "BoltzTraP2, band interpolation and search for valleys (20 atoms, 10 bands, 151 irreducible k-points): 2 s on 4 vCPUs (Intel Xeon).", "Together these used 3.8 vCPU-hours."]}}